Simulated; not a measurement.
{"formula": "GeSe", "space_group": "Pnma", "property": "vacancy", "of": {"defect": "Se vacancy", "charge": 0}, "method": {"name": "r²SCAN+rVV10 supercell, relaxed in a fixed cell", "program": "dft", "known_error": "In 25 pure metals the vacancy's energy was 0.3 eV from the measured one on average and up to 1.1 eV off, and five vacancies other than O's in compounds with a gap were 0.2 to 1.1 eV too low; no alloy or metallic compound was checked, and of magnetic compounds only two oxides, whose O vacancies were 0.3 and 0.9 eV too high."}, "notes": ["It is in a supercell of 64 atoms that repeats every 11.8 Å.", "In the compound the chemical potential of Se is at most its element's, and wherever it is lower, the vacancy costs less by as much.", "Only the neutral defect was calculated, though in a crystal with a gap a charged one may cost less.", "The remaining notes are on the crystal's structure and ground state.", "A real form can lie above another if it is made at high pressure or temperature. DFT can also misrank two forms, as r²SCAN puts rutile above anatase, and hcp Co above bcc."], "caution": "The crystal's structure or ground state is in some doubt; see the notes after the results.", "values": {"formation_energy_with_its_atom_put_in_its_element_eV": 2.46, "the_same_with_no_atom_moved_eV": 2.9, "element_as": "trigonal Se (space group P3_121)", "change_of_net_moment_muB": 0.0}, "structure": {"cell": {"a": 10.957, "b": 3.798, "c": 4.547}, "sites": [["Ge", "4c", 0.1242, 0.25, 0.1164], ["Se", "4c", 0.3518, 0.25, 0.9896]], "relaxed_in": "r²SCAN+rVV10", "starting_structure": "a measured one from the Crystallography Open Database"}, "ground_state": {"method": "r²SCAN+rVV10", "program": "dft", "energy_above_hull_meV_per_atom": 29, "magnetic_order": "none"}, "notes_on_the_results": {"notes": ["Relaxing moves the nearest atoms: 3 Ge by 0.29 to 0.51 Å inwards. The distances that shorten by 0.4 Å or more, to under 3.6 Å, are 1 Ge–Ge from 3.80 to 3.06 Å and 2 Ge–Ge from 4.05 to 3.25 Å.", "The crystal's gap in r²SCAN+rVV10 is 1.03 eV, and the vacancy leaves no level deep in it, and no free electrons or holes. Its filled levels lie in the valence band or near it, so any electrons that it frees have gone there.", "A learned potential (PET-OMat) gave DFT its first guess. It also pushed the atoms around this vacancy to look for other minima, and the lowest that it reached in that way led DFT to a higher form. From the undistorted crystal, DFT reached the same energy. Also relaxed: the same site from a pushed guess, 0.22 eV higher (its largest move is Se's 1.09 Å and its tightest new contact is Ge–Se at 2.63 Å).", "The remaining notes are on the crystal's structure and ground state.", "The crystal lies 29 meV per atom above another structure of this formula, one from Alexandria in space group R-3m.", "At its size, the gap in r²SCAN+rVV10 is typically 20 to 40% too narrow, by our tests, and can be under half the real one."]}, "run_times": {"this_property": ["The learned potential PET-OMat, relaxations of a supercell with a vacancy (63 atoms, 1 defect position): 42 s on 16 vCPUs (AMD EPYC).", "r²SCAN+rVV10 relaxation in a fixed cell, 4 runs (4 k-points): from 3.2 min (64 atoms, 4 steps) to 13 min (63 atoms, 16 steps) on 16 vCPUs (AMD EPYC), summing to 29 min.", "r²SCAN+rVV10 single point, 8 runs (63 atoms): from 47 s (4 k-points) to 4.1 min (4 k-points, spin-polarised) on 16 vCPUs, summing to 21 min.", "r²SCAN+rVV10 single point, 2 runs (8 atoms): 5 s (32 k-points) and 7 s (128 k-points) on 4 vCPUs (AMD EPYC).", "Together these used 14 vCPU-hours.", "Its runs, timed or not, include those on the perfect crystal, but not any shared ones behind its element's energy."]}}